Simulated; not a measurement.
{"formula": "Y2Mg3Cu9", "space_group": "C222", "property": "electric field gradients and quadrupole couplings", "method": {"name": "r²SCAN", "program": "dft", "known_error": "In our tests on 74 crystals, 83 quadrupole couplings of various elements lay typically 10% from the measured ones, and within 25% four times in five, though small ones can be far off."}, "notes": ["The gradients are for atoms at rest. Vzz is the tensor's principal value of largest size. A coupling is the size of eQVzz/h, for the isotope's tabulated quadrupole moment Q (Stone, IAEA, INDC(NDS)-0833, 2021). A site's number counts its element's sites in the structure's order."], "caution": "Some of these results are doubtful; see the notes after them.", "structure": {"cell": {"a": 5.133, "b": 9.226, "c": 9.21}, "sites": [["Y", "4k", 0.25, 0.25, 0.7476], ["Mg", "2a", 0, 0, 0], ["Mg", "2b", 0, 0.5, 0], ["Mg", "2c", 0.5, 0, 0.5], ["Cu", "2d", 0, 0, 0.5], ["Cu", "4k", 0.25, 0.25, 0.066], ["Cu", "4k", 0.25, 0.25, 0.4403], ["Cu", "8l", 0.2646, 0.4374, 0.2559]], "relaxed_in": "r²SCAN", "starting_structure": "a guess, made by putting other elements into a known structure and scaling its cell"}, "values": {"sites": {"Y": {"Vzz_1e21_V_per_m2": -1.72, "asymmetry": 0.15}, "Mg1": {"Vzz_1e21_V_per_m2": 0.79, "asymmetry": 0.16, "isotope": "25Mg", "quadrupole_coupling_size_MHz": 3.79, "highest_NQR_line_MHz": 1.13}, "Mg2": {"Vzz_1e21_V_per_m2": 0.55, "asymmetry": 0.62, "isotope": "25Mg", "quadrupole_coupling_size_MHz": 2.63, "highest_NQR_line_MHz": 0.74}, "Mg3": {"Vzz_1e21_V_per_m2": -0.35, "asymmetry": 0.48, "isotope": "25Mg", "quadrupole_coupling_size_MHz": 1.68, "highest_NQR_line_MHz": 0.484}, "Cu1": {"Vzz_1e21_V_per_m2": 2.75, "asymmetry": 0.17, "Vzz_axis": "along a (towards a neighbouring Mg)", "isotope": "63Cu", "quadrupole_coupling_size_MHz": 14.6, "highest_NQR_line_MHz": 7.34}, "Cu2": {"Vzz_1e21_V_per_m2": -0.77, "asymmetry": 0.55, "Vzz_axis": "at 46° to its shortest bond (to Cu)", "isotope": "63Cu", "quadrupole_coupling_size_MHz": 4.11, "highest_NQR_line_MHz": 2.16}, "Cu3": {"Vzz_1e21_V_per_m2": -2.55, "asymmetry": 0.68, "Vzz_axis": "towards a neighbouring Cu", "isotope": "63Cu", "quadrupole_coupling_size_MHz": 13.6, "highest_NQR_line_MHz": 7.28}, "Cu4": {"Vzz_1e21_V_per_m2": 2.19, "asymmetry": 0.85, "Vzz_axis": "at 54° to its shortest bond (to Cu)", "isotope": "63Cu", "quadrupole_coupling_size_MHz": 11.6, "highest_NQR_line_MHz": 6.47}}}, "ground_state": {"method": "r²SCAN", "program": "dft", "energy_above_hull_meV_per_atom": 67, "magnetic_order": "none"}, "notes_on_the_results": {"notes": ["At Cu2, a coarser mesh of k-points changes the gradient by 12%.", "By Löwdin's projections, Cu1's d orbitals hold 9.80 electrons, and dxy + dx²−y² − (dxz + dyz)/2 − dz² is 0.00, with z along the axis of Vzz; Cu3's d orbitals hold 9.78 electrons, and dxy + dx²−y² − (dxz + dyz)/2 − dz² is −0.01, with z along the axis of Vzz; Cu4's d orbitals hold 9.79 electrons, and dxy + dx²−y² − (dxz + dyz)/2 − dz² is +0.01, with z along the axis of Vzz. These counts move charge from anions to cations, so they compare only between sites with like neighbours, and to about 0.03 electron. A positive imbalance makes Vzz more positive, but uneven p orbitals, which aren't counted, often outweigh it.", "At Y, Mg1, Mg2 and Mg3, a coarser mesh of k-points may change the gradient by up to a quarter, or by 0.04 × 10²¹ V/m² where it is small.", "Where the asymmetry is near 1, Vzz's sign and axis say little."]}, "run_times": {"this_property": ["r²SCAN single point with electric field gradients, 2 runs (14 atoms): 67 s (384 k-points) and 80 s (1,029 k-points) on 16 vCPUs (Intel Xeon).", "r²SCAN single point (14 atoms, 384 k-points): 57 s on 16 vCPUs (Intel Xeon).", "Together these used 54 vCPU-minutes."]}}